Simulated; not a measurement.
{"material": "amorphous Ta₂Zr₂O₉ on Ge₇Sn", "family": "amorphous insulators on silicon, germanium and other cubic channels", "design": {"channel": "Ge7Sn", "host": "Ta", "guest": "Zr", "share": 0.5, "nitrogen": 0}, "what": "one cell of amorphous Ta₂Zr₂O₉", "formula": "Ta16Zr16O72", "method": "Quenched from the melt with the learned potential PET-MAD, which also gave the vibrations, and relaxed with its cell in r²SCAN (our DFT code). The gap with vibrations is from one snapshot, so its difference from the gap at rest is noisy. A gap is at Γ. It passes over one filled level for every 20 anions, and up to as many empty ones that are spread over fewer than ten atoms. The optical permittivity is from r²SCAN in VASP.", "check_against_measurements": {"summary": "This method failed its check, against internal photoemission from one group on 12 channels and photoemission from seven groups on silicon. Between channels, a change in the insulator's conduction edge over the channel's valence edge was 0.68 eV off (root mean square), where 0.5 was allowed and predicting no change gives 0.70. A change of insulator was 0.69 eV off for electrons, against 0.64, and 0.87 for holes, against 0.92. Without silica, both were about twice as far off as predicting no change. Against internal photoemission, the conduction edges of insulators other than silica lay 0.5 eV too low on silicon, on average, and 0.5 eV too high on germanium. Barriers for holes were 0.7 eV too high on average, and Al₂O₃'s and HfO₂'s on silicon 0.9 to 2.3 eV too high. Nine of the alloy channels weren't compared, SiGe among them. The channel's gap, which the barrier for electrons subtracts, is unchecked, as are the density, the permittivity and the bonds.", "properties": {}}, "caveats": ["By our own rule, a cell is partly crystallised if its cations' strongest Bragg peak is over half a perfect crystal's. Glassy ones have 0.15 to 0.4 of it, and some lie between.", "The hybrid's gaps of these glasses can miss those of real films by about 2 eV either way. Silica's is 9.9 eV against a measured 8.9 (Afanas'ev and Stesmans, 2000)."], "quench_ps": 13.8, "partly_crystallised": false, "density_g_cm3": 6.256, "optical_permittivity_zz": 4.072, "gap_ev": {"r2scan": 4.153, "hse06": 5.216, "dielectric_dependent_pbe0": 5.942, "dielectric_dependent_pbe0_with_vibrations": 5.658}, "cations": {"Ta": {"anions_around": 5.312, "median_bond_angstrom": 1.92}, "Zr": {"anions_around": 6.5, "median_bond_angstrom": 2.142}}, "largest_force_left_ev_angstrom": 0.04, "structure_from_learned_potential": {"lattice_angstrom": [[11.361, 0.0, 0.0], [0.0, 11.361, 0.0], [0.0, 0.0, 11.361]], "sites_fractional": [["O", 0.0735, 0.1114, 0.4922], ["Ta", 0.3449, 0.1174, 0.3015], ["Zr", 0.2982, 0.5473, 0.7709], ["Ta", 0.0383, 0.6826, 0.3402], ["O", 0.3814, 0.7202, 0.357], ["O", 0.1247, 0.1677, 0.2606], ["O", 0.1415, 0.6762, 0.0626], ["Ta", 0.6661, 0.5475, 0.3238], ["Ta", 0.3654, 0.8378, 0.4709], ["O", 0.4907, 0.8168, 0.854], ["O", 0.8011, 0.008, 0.7066], ["O", 0.2913, 0.2578, 0.3659], ["Ta", 0.558, 0.7009, 0.7144], ["Zr", 0.3419, 0.0805, 0.0107], ["O", 0.8448, 0.4693, 0.6738], ["O", 0.7688, 0.9784, 0.055], ["O", 0.4863, 0.4234, 0.0492], ["O", 0.5174, 0.8849, 0.361], ["Zr", 0.8588, 0.3569, 0.8362], ["O", 0.6441, 0.0063, 0.8851], ["Zr", 0.8979, 0.8895, 0.1561], ["Ta", 0.6949, 0.1158, 0.767], ["O", 0.9841, 0.9384, 0.3279], ["O", 0.579, 0.8485, 0.1185], ["O", 0.549, 0.37, 0.7089], ["O", 0.7534, 0.5113, 0.1886], ["O", 0.2549, 0.4322, 0.1776], ["O", 0.0132, 0.6508, 0.504], ["O", 0.1631, 0.3548, 0.985], ["Ta", 0.4957, 0.7571, 0.2292], ["O", 0.1598, 0.7788, 0.292], ["O", 0.2276, 0.9267, 0.6951], ["Zr", 0.148, 0.3636, 0.3248], ["O", 0.5255, 0.4776, 0.3913], ["O", 0.7681, 0.2639, 0.7074], ["O", 0.7481, 0.4654, 0.9061], ["O", 0.3575, 0.2471, 0.9132], ["Ta", 0.3425, 0.8849, 0.8211], ["O", 0.6502, 0.7136, 0.3393], ["O", 0.2487, 0.4875, 0.4148], ["O", 0.8231, 0.7644, 0.0278], ["O", 0.6564, 0.2892, 0.4676], ["Zr", 0.6675, 0.839, 0.9633], ["O", 0.0411, 0.3788, 0.468], ["O", 0.1427, 0.5704, 0.6786], ["O", 0.6954, 0.1898, 0.197], ["Ta", 0.9934, 0.095, 0.3437], ["O", 0.6636, 0.0332, 0.4749], ["O", 0.2273, 0.7759, 0.5227], ["Ta", 0.3884, 0.4566, 0.4867], ["O", 0.6978, 0.7793, 0.7691], ["O", 0.2734, 0.376, 0.7562], ["Zr", 0.1465, 0.258, 0.8269], ["O", 0.3183, 0.9939, 0.4249], ["O", 0.505, 0.1354, 0.3238], ["O", 0.4692, 0.8067, 0.6072], ["O", 0.9609, 0.7264, 0.7413], ["O", 0.343, 0.2164, 0.1431], ["O", 0.0533, 0.9035, 0.0886], ["Ta", 0.1197, 0.0538, 0.6424], ["O", 0.3096, 0.9949, 0.1791], ["O", 0.0323, 0.3467, 0.1742], ["O", 0.9087, 0.7312, 0.2554], ["O", 0.2763, 0.9049, 0.9681], ["O", 0.1614, 0.1298, 0.9917], ["Zr", 0.0065, 0.4828, 0.6006], ["Zr", 0.203, 0.8247, 0.1235], ["Zr", 0.8525, 0.8412, 0.6718], ["Zr", 0.4685, 0.595, 0.0116], ["O", 0.6313, 0.6586, 0.9759], ["O", 0.387, 0.5648, 0.6088], ["Ta", 0.0409, 0.2044, 0.0862], ["O", 0.3045, 0.5233, 0.957], ["O", 0.0678, 0.5414, 0.2652], ["Ta", 0.3349, 0.3578, 0.0479], ["O", 0.7586, 0.9387, 0.2796], ["Ta", 0.6829, 0.882, 0.405], ["O", 0.3896, 0.3111, 0.5564], ["O", 0.0338, 0.1204, 0.7588], ["O", 0.5376, 0.6018, 0.1899], ["Ta", 0.6745, 0.1649, 0.3698], ["O", 0.6301, 0.5888, 0.6266], ["O", 0.0282, 0.3687, 0.753], ["Zr", 0.419, 0.2508, 0.7217], ["O", 0.9369, 0.0996, 0.1622], ["O", 0.7601, 0.5, 0.4444], ["O", 0.0177, 0.9091, 0.6198], ["O", 0.518, 0.0934, 0.0543], ["O", 0.8456, 0.161, 0.3802], ["O", 0.7771, 0.8079, 0.5196], ["Zr", 0.1196, 0.7542, 0.667], ["O", 0.2565, 0.7305, 0.7905], ["O", 0.9547, 0.514, 0.992], ["O", 0.388, 0.0424, 0.8336], ["Zr", 0.1064, 0.5099, 0.0788], ["Zr", 0.7954, 0.58, 0.029], ["Ta", 0.6761, 0.1165, 0.0489], ["O", 0.7246, 0.2126, 0.9194], ["O", 0.2417, 0.1633, 0.6912], ["O", 0.5537, 0.1309, 0.6907], ["O", 0.958, 0.2501, 0.9515], ["O", 0.3776, 0.7316, 0.109], ["O", 0.4726, 0.5982, 0.8182], ["Zr", 0.6878, 0.4111, 0.6058]]}, "structure_after_r2scan": {"lattice_angstrom": [[11.475, -0.052, 0.142], [-0.052, 11.435, 0.209], [0.142, 0.209, 11.146]], "sites_fractional": [["O", 0.0694, 0.112, 0.4893], ["Ta", 0.3466, 0.1148, 0.3057], ["Zr", 0.2957, 0.5489, 0.7699], ["Ta", 0.0346, 0.68, 0.3364], ["O", 0.3796, 0.7148, 0.3614], ["O", 0.1195, 0.1646, 0.2578], ["O", 0.144, 0.6778, 0.0708], ["Ta", 0.6658, 0.5516, 0.3202], ["Ta", 0.365, 0.8321, 0.4734], ["O", 0.4915, 0.8172, 0.8548], ["O", 0.8007, 0.0091, 0.6922], ["O", 0.2798, 0.2424, 0.3744], ["Ta", 0.5632, 0.7036, 0.7175], ["Zr", 0.3452, 0.0831, 0.0121], ["O", 0.8435, 0.4705, 0.6736], ["O", 0.773, 0.978, 0.0483], ["O", 0.4821, 0.4289, 0.05], ["O", 0.5125, 0.8841, 0.3552], ["Zr", 0.8562, 0.3504, 0.8339], ["O", 0.644, 0.0077, 0.8816], ["Zr", 0.8983, 0.8879, 0.1512], ["Ta", 0.6972, 0.1152, 0.7553], ["O", 0.9804, 0.9299, 0.3313], ["O", 0.5783, 0.85, 0.1131], ["O", 0.5492, 0.3657, 0.709], ["O", 0.7541, 0.5147, 0.1843], ["O", 0.2525, 0.4223, 0.1817], ["O", 0.0064, 0.6513, 0.5021], ["O", 0.1644, 0.3526, 0.9862], ["Ta", 0.4929, 0.757, 0.228], ["O", 0.1606, 0.778, 0.3002], ["O", 0.2238, 0.9321, 0.705], ["Zr", 0.1436, 0.3563, 0.3315], ["O", 0.528, 0.476, 0.3903], ["O", 0.7701, 0.265, 0.6981], ["O", 0.7551, 0.4608, 0.9086], ["O", 0.3655, 0.2497, 0.914], ["Ta", 0.3468, 0.8893, 0.8214], ["O", 0.6444, 0.715, 0.3388], ["O", 0.2503, 0.4761, 0.4137], ["O", 0.8233, 0.7669, 0.0227], ["O", 0.6616, 0.2904, 0.4643], ["Zr", 0.6712, 0.8397, 0.9584], ["O", 0.0389, 0.3816, 0.4764], ["O", 0.1393, 0.5793, 0.689], ["O", 0.6969, 0.1858, 0.1922], ["Ta", 0.9874, 0.0862, 0.3422], ["O", 0.6553, 0.0291, 0.472], ["O", 0.2289, 0.7723, 0.5369], ["Ta", 0.3887, 0.4569, 0.4867], ["O", 0.7007, 0.7856, 0.7664], ["O", 0.2731, 0.3784, 0.7567], ["Zr", 0.1434, 0.2603, 0.8257], ["O", 0.318, 0.989, 0.4329], ["O", 0.5035, 0.1416, 0.3289], ["O", 0.4735, 0.8053, 0.6064], ["O", 0.9566, 0.7296, 0.7484], ["O", 0.3445, 0.2141, 0.1451], ["O", 0.0555, 0.9017, 0.0845], ["Ta", 0.1194, 0.0588, 0.6427], ["O", 0.3098, 0.9938, 0.1833], ["O", 0.0308, 0.3464, 0.1773], ["O", 0.9067, 0.7275, 0.2495], ["O", 0.2831, 0.9095, 0.9718], ["O", 0.1649, 0.1327, 0.9904], ["Zr", 0.0064, 0.4894, 0.6044], ["Zr", 0.2025, 0.825, 0.1267], ["Zr", 0.8555, 0.8431, 0.6655], ["Zr", 0.4672, 0.5997, 0.0097], ["O", 0.6333, 0.6582, 0.967], ["O", 0.3841, 0.5651, 0.606], ["Ta", 0.0453, 0.2062, 0.0885], ["O", 0.3, 0.5247, 0.9624], ["O", 0.0703, 0.5385, 0.269], ["Ta", 0.3344, 0.3587, 0.0476], ["O", 0.7578, 0.9344, 0.2754], ["Ta", 0.6765, 0.88, 0.4034], ["O", 0.3924, 0.3099, 0.555], ["O", 0.0305, 0.1233, 0.7581], ["O", 0.5391, 0.6057, 0.1869], ["Ta", 0.6728, 0.1659, 0.3692], ["O", 0.6307, 0.5902, 0.6316], ["O", 0.0269, 0.3712, 0.7542], ["Zr", 0.4205, 0.2451, 0.7238], ["O", 0.9378, 0.0949, 0.1614], ["O", 0.7583, 0.506, 0.4429], ["O", 0.0222, 0.9119, 0.6228], ["O", 0.5189, 0.092, 0.0537], ["O", 0.842, 0.1517, 0.3808], ["O", 0.7737, 0.8085, 0.5173], ["Zr", 0.1208, 0.7624, 0.6848], ["O", 0.2621, 0.7344, 0.7991], ["O", 0.9612, 0.5237, 0.9958], ["O", 0.3921, 0.048, 0.8275], ["Zr", 0.1093, 0.5095, 0.0804], ["Zr", 0.8004, 0.5825, 0.0212], ["Ta", 0.6771, 0.1118, 0.0453], ["O", 0.729, 0.2088, 0.9113], ["O", 0.2393, 0.1679, 0.6904], ["O", 0.558, 0.1328, 0.6815], ["O", 0.9609, 0.2513, 0.9525], ["O", 0.3762, 0.7314, 0.1101], ["O", 0.469, 0.599, 0.818], ["Zr", 0.6886, 0.4132, 0.6035]]}, "run_times": ["r²SCAN and HSE06 on the channel's crystal in our DFT code (8 atoms): 55 s on 16 vCPUs (Intel Xeon).", "melt, quench and vibrations of the glass with PET-MAD, 6 runs (104 atoms): 978 to 2,252 s each on 4 vCPUs (AMD EPYC, Intel Xeon).", "r²SCAN relaxation of the glass in our DFT code, 6 runs (104 atoms): 138 to 628 s each on 16 vCPUs (AMD EPYC, Intel Xeon).", "levels of the glass in our DFT code, once with HSE06 and twice with dielectric-dependent PBE0, 6 runs (104 atoms): 210 to 450 s each on 16 vCPUs (AMD EPYC).", "melt and quench of the insulator on the channel with PET-MAD, 10 runs (234 atoms): 643 to 1,625 s each on 16 vCPUs (AMD EPYC, Intel Xeon).", "r²SCAN relaxation of the stack in our DFT code, 10 runs (234 atoms): 294 to 571 s each on 16 vCPUs (AMD EPYC, Intel Xeon)."]}